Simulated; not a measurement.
{"material": "amorphous B₀.₅Si₀.₅O₁.₅N₀.₁₇ on GaN", "family": "amorphous insulators on GaN and silicon carbide", "design": {"channel": "GaN", "host": "Si", "guest": "B", "share": 0.5, "nitrogen": 0.1}, "what": "one cell of amorphous B₀.₅Si₀.₅O₁.₅N₀.₁₇", "formula": "B24N8O72Si24", "method": "Quenched from the melt with the learned potential PET-MAD, which also gave the vibrations, and relaxed with its cell in r²SCAN (our DFT code). The gap with vibrations is from one snapshot, so its difference from the gap at rest is noisy. A gap is at Γ. It passes over one filled level for every 20 anions, and up to as many empty ones that are spread over fewer than ten atoms. The optical permittivity is from r²SCAN in VASP.", "check_against_measurements": {"summary": "Barriers for holes were compared with 18 photoemission values from three groups, mostly of simple oxides on GaN. A change of insulator within one group's values was 0.63 eV off, against 1.03 eV for predicting no change, but among the metal oxides alone it was hardly better than predicting no change. Barriers for electrons failed the same check (1.6 eV off, no better than no change), and oxynitrides, the interface's own dipole and the other properties are unchecked.", "properties": {"barrier for holes": {"bar": "missed, with an error in a change of 0.63 eV, where 0.5 was allowed and predicting no change gives 1.03", "least_change_taken_as_resolved": "0.65 eV"}}, "failed": {"barrier for electrons": "an error in a change of 1.63 eV, against a bar of 0.50 and 1.60 for predicting no change"}}, "caveats": ["The hybrid's gaps of these glasses can miss those of real films by about 2 eV either way. Silica's is 9.9 eV against a measured 8.9 (Afanas'ev and Stesmans, 2000), and MgO's barriers on GaN are 2.3 eV for holes and 0.1 for electrons, against a measured 1.2 and 2.8 (Supardan and colleagues, 2019)."], "caution": "Some of these results are doubtful; see the notes after them.", "quench_ps": 13.8, "partly_crystallised": false, "density_g_cm3": 1.967, "optical_permittivity_zz": 2.194, "gap_ev": {"r2scan": 5.043, "hse06": 5.935, "dielectric_dependent_pbe0": 8.526, "dielectric_dependent_pbe0_with_vibrations": 8.551}, "cations": {"B": {"anions_around": 2.917, "median_bond_angstrom": 1.367}, "Si": {"anions_around": 3.958, "median_bond_angstrom": 1.625}}, "largest_force_left_ev_angstrom": 0.043, "structure_from_learned_potential": {"lattice_angstrom": [[12.236, 0.0, 0.0], [0.0, 12.236, 0.0], [0.0, 0.0, 12.236]], "sites_fractional": [["O", 0.1813, 0.9078, 0.3704], ["Si", 0.8521, 0.5803, 0.0808], ["B", 0.7271, 0.9968, 0.6325], ["O", 0.1834, 0.5585, 0.2575], ["Si", 0.8895, 0.5421, 0.3285], ["B", 0.5738, 0.0977, 0.0706], ["O", 0.851, 0.7182, 0.8147], ["B", 0.5735, 0.7493, 0.2589], ["N", 0.3108, 0.2488, 0.4768], ["O", 0.4014, 0.4193, 0.3749], ["B", 0.9592, 0.2192, 0.8069], ["O", 0.7132, 0.0662, 0.7202], ["O", 0.6816, 0.6666, 0.8949], ["O", 0.9261, 0.5266, 0.7689], ["O", 0.3556, 0.2066, 0.0323], ["N", 0.4186, 0.5989, 0.4689], ["Si", 0.1832, 0.2012, 0.5204], ["Si", 0.1833, 0.7556, 0.8904], ["O", 0.4031, 0.5591, 0.0226], ["B", 0.46, 0.5092, 0.4054], ["N", 0.1906, 0.5149, 0.472], ["O", 0.7133, 0.4343, 0.8754], ["O", 0.316, 0.4019, 0.9573], ["Si", 0.0723, 0.5715, 0.9756], ["B", 0.1556, 0.6359, 0.1831], ["O", 0.3633, 0.2446, 0.2534], ["Si", 0.5126, 0.7043, 0.478], ["Si", 0.9441, 0.7216, 0.4934], ["O", 0.9656, 0.6832, 0.6204], ["O", 0.8848, 0.157, 0.747], ["O", 0.5226, 0.0017, 0.0764], ["O", 0.309, 0.0452, 0.7537], ["B", 0.2708, 0.0649, 0.6529], ["O", 0.9338, 0.107, 0.2567], ["O", 0.0044, 0.4751, 0.337], ["O", 0.378, 0.8421, 0.0617], ["O", 0.0014, 0.1701, 0.8962], ["O", 0.1384, 0.7428, 0.2176], ["B", 0.4513, 0.2902, 0.7477], ["B", 0.7214, 0.4181, 0.9839], ["O", 0.2938, 0.3878, 0.6221], ["N", 0.1813, 0.8321, 0.7814], ["B", 0.6925, 0.2073, 0.9514], ["O", 0.5314, 0.7574, 0.3559], ["O", 0.7862, 0.11, 0.353], ["O", 0.1062, 0.4704, 0.6778], ["Si", 0.1725, 0.4238, 0.5763], ["Si", 0.3045, 0.2731, 0.9272], ["Si", 0.8802, 0.6371, 0.7131], ["O", 0.2877, 0.9997, 0.5611], ["B", 0.6761, 0.5957, 0.5902], ["O", 0.2074, 0.1574, 0.6444], ["B", 0.3919, 0.9837, 0.7921], ["O", 0.6612, 0.1121, 0.9976], ["B", 0.778, 0.1429, 0.7673], ["O", 0.4436, 0.2722, 0.6359], ["O", 0.8313, 0.6888, 0.0093], ["Si", 0.2773, 0.6308, 0.4901], ["O", 0.4747, 0.8056, 0.5541], ["O", 0.6335, 0.353, 0.2524], ["N", 0.2473, 0.695, 0.6035], ["O", 0.8193, 0.0052, 0.5708], ["O", 0.8777, 0.628, 0.4276], ["O", 0.588, 0.7663, 0.7343], ["Si", 0.5726, 0.7304, 0.8604], ["O", 0.5418, 0.3405, 0.7913], ["B", 0.1019, 0.1746, 0.9472], ["B", 0.891, 0.0601, 0.352], ["O", 0.96, 0.5262, 0.0302], ["Si", 0.1771, 0.9714, 0.4872], ["B", 0.3849, 0.4508, 0.0305], ["O", 0.7862, 0.4617, 0.3441], ["O", 0.1094, 0.312, 0.5319], ["O", 0.6129, 0.7454, 0.1672], ["O", 0.8717, 0.6003, 0.2097], ["O", 0.1913, 0.8326, 0.001], ["O", 0.2806, 0.6633, 0.9085], ["O", 0.1304, 0.0955, 0.4584], ["N", 0.548, 0.1911, 0.1387], ["O", 0.468, 0.6531, 0.8694], ["O", 0.6865, 0.3082, 0.0233], ["O", 0.9819, 0.3226, 0.7748], ["O", 0.0984, 0.4711, 0.8921], ["O", 0.1796, 0.2433, 0.9021], ["Si", 0.6628, 0.422, 0.3616], ["Si", 0.4691, 0.9115, 0.9948], ["O", 0.9299, 0.9809, 0.4154], ["Si", 0.5425, 0.8604, 0.6536], ["Si", 0.318, 0.3178, 0.3548], ["Si", 0.0302, 0.4454, 0.7814], ["O", 0.5599, 0.8367, 0.9382], ["O", 0.3734, 0.2527, 0.8162], ["O", 0.2621, 0.712, 0.3848], ["Si", 0.1564, 0.7785, 0.3466], ["Si", 0.661, 0.2668, 0.1607], ["O", 0.0704, 0.6825, 0.9046], ["O", 0.4389, 0.3882, 0.1089], ["O", 0.0493, 0.7426, 0.4172], ["O", 0.1173, 0.8884, 0.5743], ["O", 0.1501, 0.6005, 0.0785], ["O", 0.4024, 0.9797, 0.9029], ["O", 0.6335, 0.6745, 0.5254], ["O", 0.7689, 0.6091, 0.6479], ["O", 0.4663, 0.9405, 0.7226], ["B", 0.8694, 0.9362, 0.5001], ["B", 0.1793, 0.0381, 0.0884], ["O", 0.624, 0.4955, 0.592], ["O", 0.2432, 0.9637, 0.1312], ["Si", 0.1385, 0.4753, 0.3475], ["N", 0.1245, 0.1081, 0.0366], ["B", 0.789, 0.6934, 0.9052], ["O", 0.1953, 0.3576, 0.3186], ["B", 0.8288, 0.1508, 0.2555], ["B", 0.6682, 0.3945, 0.5757], ["Si", 0.6733, 0.3403, 0.7871], ["B", 0.3525, 0.3033, 0.5778], ["N", 0.7248, 0.2226, 0.8437], ["O", 0.569, 0.5147, 0.3705], ["O", 0.7155, 0.3408, 0.6624], ["O", 0.6662, 0.3488, 0.4738], ["O", 0.6465, 0.9264, 0.6043], ["B", 0.2698, 0.8743, 0.0635], ["O", 0.7563, 0.4851, 0.0624], ["Si", 0.4215, 0.2575, 0.136], ["O", 0.7788, 0.2102, 0.1777], ["Si", 0.1833, 0.7981, 0.6545], ["B", 0.3803, 0.6265, 0.9337], ["O", 0.8653, 0.8267, 0.5085]]}, "structure_after_r2scan": {"lattice_angstrom": [[12.282, -0.148, -0.012], [-0.148, 12.472, -0.233], [-0.012, -0.233, 12.115]], "sites_fractional": [["O", 0.1895, 0.9006, 0.3753], ["Si", 0.8494, 0.5846, 0.0846], ["B", 0.7282, 0.9939, 0.625], ["O", 0.1784, 0.5545, 0.2568], ["Si", 0.8918, 0.5426, 0.3314], ["B", 0.5702, 0.1067, 0.0619], ["O", 0.8551, 0.7101, 0.8265], ["B", 0.6063, 0.6988, 0.2824], ["N", 0.3111, 0.248, 0.4668], ["O", 0.3982, 0.4182, 0.3722], ["B", 0.9566, 0.2249, 0.8033], ["O", 0.7137, 0.0662, 0.712], ["O", 0.6778, 0.6747, 0.8952], ["O", 0.9313, 0.5258, 0.7624], ["O", 0.3552, 0.2114, 0.017], ["N", 0.4163, 0.5953, 0.4745], ["Si", 0.1881, 0.1975, 0.5184], ["Si", 0.185, 0.7609, 0.8972], ["O", 0.3954, 0.5608, 0.0247], ["B", 0.4566, 0.5065, 0.4092], ["N", 0.1902, 0.5118, 0.473], ["O", 0.7169, 0.4325, 0.8751], ["O", 0.3129, 0.4031, 0.9509], ["Si", 0.0694, 0.5751, 0.9727], ["B", 0.1533, 0.632, 0.1859], ["O", 0.3558, 0.2491, 0.2405], ["Si", 0.5141, 0.6965, 0.4872], ["Si", 0.9476, 0.7233, 0.5], ["O", 0.9648, 0.6886, 0.6278], ["O", 0.8856, 0.1582, 0.7403], ["O", 0.5194, 0.0121, 0.0716], ["O", 0.3151, 0.0518, 0.7559], ["B", 0.2807, 0.0723, 0.653], ["O", 0.9243, 0.1206, 0.2653], ["O", 0.0021, 0.4732, 0.3424], ["O", 0.3662, 0.8619, 0.0729], ["O", 0.9949, 0.1835, 0.8969], ["O", 0.1395, 0.7367, 0.2239], ["B", 0.4535, 0.2931, 0.7389], ["B", 0.7254, 0.4181, 0.9842], ["O", 0.3, 0.3894, 0.6138], ["N", 0.1879, 0.8366, 0.7899], ["B", 0.6947, 0.2096, 0.9457], ["O", 0.5481, 0.7385, 0.3631], ["O", 0.7646, 0.0693, 0.3188], ["O", 0.1128, 0.4641, 0.678], ["Si", 0.1767, 0.4194, 0.5732], ["Si", 0.302, 0.2765, 0.9155], ["Si", 0.8829, 0.6351, 0.7182], ["O", 0.2979, 0.0053, 0.5605], ["B", 0.6753, 0.5891, 0.6006], ["O", 0.2213, 0.1631, 0.6432], ["B", 0.3953, 0.9867, 0.7871], ["O", 0.6595, 0.1175, 0.9905], ["B", 0.7789, 0.1444, 0.7595], ["O", 0.4481, 0.2784, 0.6251], ["O", 0.8208, 0.6917, 0.0214], ["Si", 0.2763, 0.6281, 0.4952], ["O", 0.4755, 0.8013, 0.5575], ["O", 0.6296, 0.3629, 0.2453], ["N", 0.2464, 0.6939, 0.6098], ["O", 0.8156, 0.0048, 0.557], ["O", 0.88, 0.6295, 0.4322], ["O", 0.5777, 0.781, 0.7491], ["Si", 0.5663, 0.7327, 0.8697], ["O", 0.5458, 0.3353, 0.7897], ["B", 0.0967, 0.1853, 0.9458], ["B", 0.8759, 0.0467, 0.3355], ["O", 0.9513, 0.5371, 0.0177], ["Si", 0.1859, 0.9688, 0.4921], ["B", 0.3806, 0.4533, 0.0272], ["O", 0.7842, 0.4677, 0.3434], ["O", 0.1145, 0.305, 0.5308], ["O", 0.6619, 0.6649, 0.2058], ["O", 0.8854, 0.5979, 0.2125], ["O", 0.1821, 0.8391, 0.0106], ["O", 0.2846, 0.6776, 0.9202], ["O", 0.1339, 0.0866, 0.4638], ["N", 0.543, 0.2018, 0.127], ["O", 0.4671, 0.6475, 0.8719], ["O", 0.6932, 0.3093, 0.0209], ["O", 0.9774, 0.3255, 0.7698], ["O", 0.0969, 0.4729, 0.8913], ["O", 0.1776, 0.2424, 0.8923], ["Si", 0.6615, 0.4265, 0.36], ["Si", 0.4611, 0.9151, 0.9993], ["O", 0.919, 0.9721, 0.3971], ["Si", 0.5432, 0.8631, 0.6567], ["Si", 0.313, 0.3185, 0.3474], ["Si", 0.0308, 0.4452, 0.7778], ["O", 0.5494, 0.8284, 0.9623], ["O", 0.3703, 0.2608, 0.8027], ["O", 0.2643, 0.7063, 0.3899], ["Si", 0.1612, 0.7729, 0.354], ["Si", 0.658, 0.2728, 0.1566], ["O", 0.0751, 0.6826, 0.9031], ["O", 0.4346, 0.3931, 0.1038], ["O", 0.0549, 0.7402, 0.4262], ["O", 0.1305, 0.8888, 0.5816], ["O", 0.1459, 0.5989, 0.0788], ["O", 0.4028, 0.9679, 0.8964], ["O", 0.6289, 0.6683, 0.5456], ["O", 0.7705, 0.6045, 0.6545], ["O", 0.4707, 0.9551, 0.7118], ["B", 0.8676, 0.9332, 0.4894], ["B", 0.1707, 0.0587, 0.0851], ["O", 0.6251, 0.489, 0.5973], ["O", 0.2331, 0.9871, 0.1278], ["Si", 0.1362, 0.4731, 0.3467], ["N", 0.1141, 0.1296, 0.0416], ["B", 0.7858, 0.694, 0.9133], ["O", 0.191, 0.3575, 0.314], ["B", 0.8147, 0.1425, 0.25], ["B", 0.6694, 0.3914, 0.5731], ["Si", 0.6768, 0.3377, 0.7837], ["B", 0.3562, 0.3055, 0.5681], ["N", 0.7279, 0.2241, 0.8377], ["O", 0.567, 0.5131, 0.3791], ["O", 0.7167, 0.3375, 0.6569], ["O", 0.6671, 0.3499, 0.4671], ["O", 0.6524, 0.9155, 0.604], ["B", 0.2591, 0.8917, 0.0692], ["O", 0.7565, 0.4861, 0.0658], ["Si", 0.4179, 0.2642, 0.125], ["O", 0.7692, 0.2144, 0.1853], ["Si", 0.1895, 0.7989, 0.6616], ["B", 0.3785, 0.6292, 0.9384], ["O", 0.8745, 0.8289, 0.5121]]}, "notes_on_the_results": {"known_limit": "Against 12 measured cases on GaN and SiC, ten of this method's conduction edges were within about 0.8 eV, as often high as low. MgO's was about 3 eV too low, and that of an oxide of Al and Ti 1.5 eV too high. So a change in the barrier for electrons between insulators was no better than predicting none. "}, "run_times": ["r²SCAN and HSE06 on the channel's crystal in our DFT code (4 atoms): 11 s on 16 vCPUs (Intel Xeon).", "melt, quench and vibrations of the glass with PET-MAD, 6 runs (128 atoms): 2,780 to 3,045 s each on 4 vCPUs (AMD EPYC).", "r²SCAN relaxation of the glass in our DFT code, 6 runs (128 atoms): 94 to 428 s each on 16 vCPUs (AMD EPYC, Intel Xeon).", "levels of the glass in our DFT code, once with HSE06 and twice with dielectric-dependent PBE0, 6 runs (128 atoms): 265 to 539 s each on 16 vCPUs (AMD EPYC, Intel Xeon).", "melt and quench of the insulator on the channel with PET-MAD, 10 runs (310 atoms): 1,288 to 3,826 s each on 16 vCPUs (AMD EPYC).", "r²SCAN relaxation of the stack in our DFT code, 10 runs (400 atoms): 438 to 1,056 s each on 16 vCPUs (AMD EPYC, Intel Xeon)."]}